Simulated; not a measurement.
{"formula": "Pa2O4F", "space_group": "R-3m", "property": "optical response and colour of a metal", "method": {"name": "r²SCAN", "program": "dft", "known_error": "In our tests on 21 metals, its reflectance near 633 nm missed the measured one by 4 percentage points in the median, but by 19 to 28 in copper, TiN and AuAl₂, and in an earlier test by 38 in VN."}, "notes": ["The spectrum is that of independent particles, without local fields or spin–orbit coupling. The free electrons' damping isn't calculated, but taken as 0.1 eV. The transitions between bands are smeared by 0.1 eV, and their lifetimes, which would smooth peaks and dips, are left out.", "A reflectance is a flat surface's at normal incidence, and the colour is that of its mirror reflection in daylight. They and ε are means over polarisations. The film is free-standing and has that mean ε, and the sunlight is AM1.5G. The sphere is far smaller than the wavelength, and a value for a range is a mean over photon energy.", "The lowest plasmon is taken as the first energy at which ε₁ rises through zero with an ε₂ under 2, or under 5 if that zero is sharp. The strongest peak of energy loss can lie far higher. Over 8 eV ε₁ often grazes zero, so the plasmon can be many eV wide, and another zero could have counted. Its energy hasn't been tested against measurement.", "The remaining notes are on the crystal's structure and ground state.", "Few compounds of Pa have been made, so a missing competing phase is likelier than usual.", "A partly filled 5f shell has several states in r²SCAN, and a calculation can end in one that is up to 0.1 eV per atom above the lowest, with another gap and another ranking of the magnetic orders.", "r²SCAN can give a metal moments that are too large, or that the real one lacks, and can choose the wrong order."], "caution": "Some of these results are doubtful; see the notes after them.", "values": {"unscreened_plasma_energy_of_free_electrons_eV": 1.34, "polarisation_of_plasmon_and_onset": "across c", "lowest_plasmon_eV": 15.46, "interband_onset_eV": null, "reflectance_percent": {"450 nm": 14, "550 nm": 12, "633 nm": 10, "650 nm": 10}, "permittivity_at_633_nm": {"ε1": 3.8, "ε2": 0.24}, "interband_ε2": {"0.5 eV": 7.0, "0.75 eV": 4.3, "1 eV": 3.3, "1.25 eV": 1.3, "1.5 eV": 0.56, "2 eV": 0.24, "3 eV": 0.34, "5 eV": 6.1}, "colour_CIELAB": {"L*": 40, "a*": 0, "b*": -6, "C*": 6}, "sunlight_absorbed_by_an_opaque_piece_percent": 84, "daylight_through_a_10_nm_film_percent": 95, "width_of_hyperbolic_range_eV": null, "absorption_of_a_small_sphere_in_water_um2_per_um3": {"400 to 700 nm": 0.88, "700 to 1350 nm": 7.1}, "mean_interband_ε2_from_800_to_2500_nm": 3.0}, "structure": {"cell": {"a": 3.822, "c": 23.383}, "sites": [["Pa", "6c", 0, 0, 0.0983], ["O", "6c", 0, 0, 0.1988], ["O", "6c", 0, 0, 0.4082], ["F", "3a", 0, 0, 0]], "relaxed_in": "r²SCAN", "starting_structure": "a calculated one from the Alexandria database"}, "ground_state": {"method": "r²SCAN", "program": "dft", "energy_above_hull_meV_per_atom": 0, "magnetic_order": "ferromagnetic", "kind_of_order_is_decided_in_this_method": false}, "notes_on_the_results": {"notes": ["The free electrons' plasma energy is 1.34 eV (1.6 across c and 0.2 along c). The plasmon is given for light polarised across c, where the crystal conducts best. That polarisation's ε₁ first rises through zero at 0.84 eV, but with an ε₂ of 4.4 that is too damped to count as a plasmon. With such a loss a zero counts only if its width is under a fifth of its energy, and this one's width is more than that energy. The lowest zero that is sharp, or has little loss, is the plasmon at 15.46 eV.", "Up to 8 eV, the mean ε₂ of the transitions between bands has local peaks of 0.43 at 3.2 eV and 6.4 at 4.9 eV. For light polarised across c, the ε₂ of the transitions between bands is already over 1 at 0.3 eV, the lowest energy that is looked at, so no onset is given. But it falls under 1 higher up. Counting only energies below 5 eV, it stays there longest from 1.35 eV, and that stretch ends at 4.28 eV. A clear window, in which it stays under 1 just above the plasmon, is looked for only where the plasmon lies under 5 eV.", "At 633 nm, depending on the polarisation, the reflectance runs from 7 to 14%, a contrast of 7 points.", "Between 0.5 and 5 eV, a small sphere of it in water absorbs with its most prominent peak at 1.23 eV, where its cross-section for each volume is 17 μm² per μm³ and ε is −2.3 + 2.3i for the polarisation that absorbs most. By 5 eV that cross-section has risen further, to 28. The sphere's plasmon needs ε₁ near −3.5 and a small ε₂.", "From 0.3 eV, the lowest energy that is looked at, to 1.41 eV, ε₁ is negative for one polarisation and positive for another. But to count as hyperbolic it has to be larger in size than ε₂ in both, and no such range is 0.05 eV wide. Within that stretch it comes nearest at 1.24 eV, where ε is 0.70 + 1.7i across c and 2.8 + 1.1i along c.", "These are the figures of the magnetic order that is given, and can change much with that order. The plasma energy and colour can be far off if the moments are false. Correlation, which makes the electrons of a narrow f band heavier, is left out, so the real plasma energies are probably lower. Its magnetic order, with its orbitals, has less symmetry than the structure, and so adds to any difference between polarisations. Domains, or warmth, would average that part out. r²SCAN misplaces the f levels of Pa, so the transitions from or to them are unreliable.", "The order of its spins splits polarisations that the structure makes alike, so its contrast between polarisations and any hyperbolic range may owe something to that order, and aren't given as values.", "The remaining notes are on the crystal's structure and ground state.", "The ground state's moments on protactinium are the spins alone, without the orbital moments that spin–orbit coupling brings. The real moments on protactinium, and their order, may be quite different, or they may vanish.", "The magnetic order is undecided, since the lowest states are too close to rank with confidence.", "A distortion to a lower symmetry strains the crystal by up to 1.1% and shifts atoms by up to 0.02 Å, which is averaged out in the structure that is given.", "r²SCAN puts the filled 5f levels of protactinium too high and the empty ones too low, which can close a gap, and then makes its magnetic order unreliable. Such salts are usually insulators, so the real crystal may well have a gap.", "Spin–orbit coupling takes the ground state's density of states at the Fermi level from 0.39 to 0.67 per eV per atom. So large a change may come from a sharp peak, and is then unreliable."]}, "run_times": {"this_property": ["r²SCAN single point with independent-particle optics (7 atoms, 980 k-points, 55 empty bands, k·p interpolation between the k-points, spin-polarised): 41 min on 16 vCPUs (Intel Xeon)."]}}